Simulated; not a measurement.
{"formula": "SrPdO2", "space_group": "Cmcm", "property": "electric field gradients and quadrupole couplings", "method": {"name": "r²SCAN", "program": "dft", "known_error": "In our tests on 74 crystals, 83 quadrupole couplings of various elements lay typically 10% from the measured ones, and within 25% four times in five, though small ones can be far off."}, "notes": ["The gradients are for atoms at rest. Vzz is the tensor's principal value of largest size. A coupling is the size of eQVzz/h, for the isotope's tabulated quadrupole moment Q (Stone, IAEA, INDC(NDS)-0833, 2021)."], "caution": "Some of these results are doubtful; see the notes after them.", "values": {"sites": {"Sr": {"Vzz_1e21_V_per_m2": -13.1, "asymmetry": 0.99, "isotope": "87Sr", "quadrupole_coupling_size_MHz": 96.4, "highest_NQR_line_MHz": 14.7}, "Pd": {"Vzz_1e21_V_per_m2": null}, "O": {"Vzz_1e21_V_per_m2": -11.0, "asymmetry": 0.02, "Vzz_axis": "at 86° to its shortest bond (to Pd)", "isotope": "17O", "quadrupole_coupling_size_MHz": 6.81, "highest_NQR_line_MHz": 2.04}}}, "structure": {"cell": {"a": 5.69, "b": 8.402, "c": 5.293}, "sites": [["Sr", "4c", 0, 0.3491, 0.25], ["Pd", "4a", 0, 0, 0], ["O", "8g", 0.2378, 0.0911, 0.25]], "relaxed_in": "r²SCAN", "starting_structure": "a calculated one from the Alexandria database"}, "ground_state": {"method": "r²SCAN", "program": "dft", "energy_above_hull_meV_per_atom": 119, "magnetic_order": "none"}, "notes_on_the_results": {"notes": ["In 10²¹ V/m², Vzz comes out as −9.74 (asymmetry 0.53) at Pd. That isn't given as a value, since it's what is left of large parts that cancel, on which our codes have disagreed.", "Among the atoms of O, Vzz lies along 2 different directions.", "By Löwdin's projections, O's p orbital along the axis of Vzz holds 1.81 electrons, and the two across it 1.56 each on average. These counts move charge from anions to cations, so they compare only between sites with like neighbours, and to about 0.03 electron. In our tests such counts followed large changes of a gradient, but not always those of about 10%.", "Where the asymmetry is near 1, Vzz's sign and axis say little.", "The remaining notes are on the crystal's structure and ground state.", "In our tests on compounds of Rh, Ir, Pd, Pt or Au with oxygen or a halogen, so narrow a gap in r²SCAN was typically 45 to 65% narrower than HSE06's, which may itself be too wide."]}, "run_times": {"this_property": ["r²SCAN single point with electric field gradients (8 atoms, 300 k-points): 6 s on 4 vCPUs (AMD EPYC).", "r²SCAN single point (8 atoms, 300 k-points): 14 s on 4 vCPUs (AMD EPYC).", "Together these used 80 vCPU-seconds."]}}